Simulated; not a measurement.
{"formula": "LaCuOSe", "space_group": "P4/nmm", "property": "relaxed structure and ground state", "method": {"name": "vdW-DF3-opt2", "program": "VASP 6.6.1", "in_general": "The crystal is relaxed with density functional theory in VASP, a plane-wave PAW code, using vdW-DF3-opt2, a nonlocal van der Waals functional, with spin. DFT starts from a learned potential's guess (PET-MAD or PET-OMat) where that lies near the starting structure, and from the starting structure too where the guess goes far. A few collinear magnetic orders are tried wherever a moment survives, and the relaxation keeps the starting symmetry unless such an order lowers it. All this is at 0 K, for perfectly ordered crystals, without zero-point energy, spin–orbit coupling or a Hubbard U. VASP gives the energies, forces and stresses, and our own optimiser moves the atoms and the cell, with the stress corrected for the finite cutoff."}, "values": {"volume_Å3_per_atom": 17.8, "density_g_per_cm3": 6.94, "formation_energy_eV_per_atom": -2.121, "band_gap_eV": 1.53, "least_direct_gap_eV": 1.53, "magnetic_order": "none"}, "structure": {"origin_choice": 2, "cell": {"a": 4.049, "c": 8.688}, "sites": [["La", "2c", 0.25, 0.25, 0.358], ["Cu", "2a", 0.75, 0.25, 0], ["O", "2b", 0.75, 0.25, 0.5], ["Se", "2c", 0.25, 0.25, 0.8286]], "relaxed_in": "vdW-DF3-opt2", "starting_structure": "a measured one from the Crystallography Open Database", "before_relaxation": {"space_group": "P4/nmm", "origin_choice": 2, "cell": {"a": 4.067, "c": 8.798}, "sites": [["La", "2c", 0.25, 0.25, 0.3602], ["Cu", "2a", 0.75, 0.25, 0], ["O", "2b", 0.75, 0.25, 0.5], ["Se", "2c", 0.25, 0.25, 0.8302]]}}, "measured": ["Measured at an unlisted temperature: a = 4.067 Å and c = 8.798 Å (Ueda and Hosono, Thin Solid Films 411, 115, 2002; COD 1532344). The relaxed volume is 2.1% smaller. In the measured cell, the relaxed fractional coordinates put every atom within 0.02 Å of its measured place."], "notes_on_the_results": {"notes": ["Relaxed LaCuOSe: space group P4/nmm, 8 atoms in the primitive cell, 17.80 Å³ per atom, 6.94 g/cm³", "Neighbours: La has 4 O at 2.37 Å and 4 Se at 3.29 Å [1 more Se at 4.09 Å]. Cu has 4 Se at 2.51 Å and 4 Cu at 2.86 Å [CuSe₄ tetrahedron]. O has 4 La at 2.37 Å. Se has 4 Cu at 2.51 Å and 4 La at 3.29 Å. The shortest La–Cu distance is 3.71 Å and La–La 3.78 Å.", "Formation energy: −2.121 eV per atom, from double hcp La (space group P6_3/mmc), fcc Cu (space group Fm-3m), O₂ molecules and trigonal Se (space group P3_121).", "Magnetism: no moments survive from a start with parallel spins.", "Band gap (vdW-DF3-opt2): 1.53 eV, direct, at Γ."]}, "run_times": {"this_calculation": ["VASP, vdW-DF3-opt2 single point, 2 runs (8 atoms): 37 s (32 k-points, spin-polarised, light settings) and 57 s (144 k-points) on 16 vCPUs.", "The learned potential PET-OMat, finite-difference Hessian to precondition DFT's relaxation (8 atoms): 7 s on 4 vCPUs (Intel Xeon).", "VASP, vdW-DF3-opt2 relaxation (8 atoms, 32 k-points, 3 steps): 58 s on 16 vCPUs (AMD EPYC).", "VASP, vdW-DF3-opt2 single point with band energies (8 atoms, 64 k-points, bands at 66 k-points): 57 s on 16 vCPUs (AMD EPYC).", "Together these used 56 vCPU-minutes."]}}